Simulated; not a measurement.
{"formula": "AcRhPbO", "space_group": "P4/nmm", "property": "band gap", "method": {"name": "HSE06, without phonons or spin–orbit coupling, but for the values that name the coupling", "program": "dft", "known_error": "In our tests HSE06 closed several narrow gaps, of up to 0.3 eV, and an optical one of 0.75 eV. A zero can also be false where the real crystal has a lower symmetry."}, "notes": ["The calculation keeps the crystal's symmetry, so it could miss a gap that needs orbitals or charges to order, or atoms to pair."], "values": {"band_gap_eV": 0.0, "band_gap_with_spin_orbit_eV": 0.0}, "structure": {"origin_choice": 2, "cell": {"a": 4.347, "c": 9.44}, "sites": [["Ac", "2c", 0.25, 0.25, 0.3708], ["Rh", "2a", 0.75, 0.25, 0], ["Pb", "2c", 0.25, 0.25, 0.8371], ["O", "2b", 0.75, 0.25, 0.5]], "relaxed_in": "r²SCAN", "starting_structure": "a calculated one from the Alexandria database"}, "ground_state": {"method": "r²SCAN", "program": "dft", "energy_above_hull_meV_per_atom": 0, "band_gap_eV": 0.0, "band_gap_with_spin_orbit_eV": 0.0, "magnetic_order": "none"}, "notes_on_the_results": {"notes": ["When HSE06 is made self-consistent with spin–orbit coupling, there is still no gap."]}, "run_times": {"this_property": ["HSE06 single point, 2 runs (8 atoms, 72 k-points): 14 to 23 s each on 16 vCPUs (Intel Xeon).", "r²SCAN+SOC single point with band energies (8 atoms, 144 k-points, with a search for the band edges over many further k-points): 2.4 min on 16 vCPUs (Intel Xeon).", "HSE06+SOC single point with band energies (8 atoms, 72 k-points, bands at 2 k-points): 75 min on 32 vCPUs (Intel Xeon).", "Together these used 41 vCPU-hours."]}}